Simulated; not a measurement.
{"step": "CH2CH* → CH2* + CH*", "face": "D0₂₃-ZrAl₃(110)", "about": "Part of a network of reactions for the thermal atomic layer deposition of ZrAl3 on itself. The slab was cut from the crystal at rev-vdW-DF2's lattice (a = 4.007, c = 17.296 Å), and is 8.6 Å thick, with its lowest 57% of atoms held and Al outermost. In rev-vdW-DF2 it had the lowest surface energy of 26 endings of 5 low-index faces that aren't polar, each in its smallest cell, at chemical potentials midway between those of the film's equilibria with its two neighbouring solids. In rev-vdW-DF2's tests of this slab with Cl, CO and an adatom, a finer k-mesh than the energies' moved an energy of adsorption by up to 0.03 eV (1.9%), a wider cell (where the site was the same) by 0.01 eV (0.7%), and more held layers by 0.05 eV (3.6%), where the percentages are of those energies' mean size. The film is taken to be this form of the crystal, though it may grow in another, or be amorphous.", "method": "Plane-wave PAW DFT in our DFT code. rev-vdW-DF2 made the structures and vibrations, from starts that learned potentials proposed, and r²SCAN+rVV10, optB88-vdW and RPBE are single points on those structures. optB88-vdW is close kin to rev-vdW-DF2, so their agreement shows little, and RPBE has no dispersion, so it binds large fragments too weakly. A star marks what is adsorbed. Each fragment is alone in its cell on a clean face, where a film that grows is crowded and rough. Energies are electronic, with no zero-point energy unless they say so. The slab is Al66Zr18, with its lowest 48 atoms held, in a cell of 1.47 nm² by 22.5 Å, with a dipole correction. Its k-mesh is 2×2 shifted for structures and 3×3 shifted for energies, which are extrapolated from a Gaussian smearing of 0.2 eV. Each energy had a search for lower electronic states. rev-vdW-DF2's also tested for a magnet, and the other methods have spin only where it found one. Wavenumbers are with the slab held still, so by the reduced mass the stretch of a bond to one of its atoms is too low, by up to about half where that atom is much the lighter. Reactants and products are each at their lowest found, and apart, from runs that aren't among those timed here. Atoms count as bonded within 1.22 times the sum of their covalent radii plus 0.1 Å, and hollows of different stacking aren't told apart.", "search": "The learned potential PET-MAD began 18 scans and 40 guesses with the bonds half made, and refined the lowest, which it also tried at 24 other places. Another learned potential climbed from 32 copies of the lowest tops. DFT tried 2 of the lowest paths, and a lower one may exist. Moves between sites and conformers are taken to be faster than the step. One calculator jumped between all these structures, which is the likely cause of any warning on its trajectory's energy.", "known_errors": ["Against 15 barriers of small molecules on Ru, Rh, Ir and NiAl, derived from measurements (three are those of functionals that match molecular beams, one of them RPBE), the mean absolute error was 0.41 eV (46% of the mean size) in rev-vdW-DF2, 0.50 (55%) in r²SCAN+rVV10, 0.35 (39%) in optB88-vdW and 0.16 (18%) in RPBE. On average rev-vdW-DF2 put the 7 from the gas 0.56 eV (77%) too low, the 5 splittings on the surface 0.29 eV (31%) too low and the 3 recombinations 0.28 eV (22%) too high. In rev-vdW-DF2, 29 differences between them of over 0.2 eV (0.87 on average) were 58% off, and 86% had the right sign. So rev-vdW-DF2 missed our pass mark (0.2 eV and 25%, with differences under 50% off and 85% right in sign). RPBE met it. Trends between faces are barely tested. No measured case had a halogen, a precursor or a large ligand, or was on Mo or a silicide.", "A random 162 steps were searched again on PET-MAD alone, about three times as hard and from another seed. In rev-vdW-DF2 its top was over 0.1 eV lower (about 14% of a typical barrier) in 24, and that much higher in 11. Only 10 of the lower ones were converged saddles that lead to the products, and those were at most 0.5 eV lower.", "As a test of the program alone, VASP made r²SCAN+rVV10 single points on the same structures for 1099 steps of smaller fragments without spin. Its barriers differed from our DFT code's by a mean 0.004 eV (0.6% of their mean size), and by at most 0.03."], "outcome": "The top is a saddle that was converged on DFT's forces, with a negative curvature along its mode. DFT relaxations from its two sides gave the structures before and after it. Those could stop at 0.05 eV/Å, so either may be a shelf and no true minimum.", "top_above_the_reactants_eV": {"rev-vdW-DF2": 1.17, "r²SCAN+rVV10": 1.21, "optB88-vdW": 1.2, "RPBE": 1.44, "range": "0.27 eV, 22% of their mean size (0.04 eV without RPBE)"}, "reaction_energy_eV": {"rev-vdW-DF2": -0.46, "r²SCAN+rVV10": -0.58, "optB88-vdW": -0.53, "RPBE": -0.3, "range": "0.28 eV, 60% of their mean size (0.12 eV without RPBE)", "signs": "agree"}, "rates": {"about": "By transition-state theory, at kT/h over the highest in free energy of the top and the two sides, with no tunnelling, diffusion or count of equivalent paths. Where two fragments meet, a constant is per site, and is to be multiplied by both coverages. The adsorbate's atoms vibrate harmonically on a rigid slab, with imaginary modes and those under 50 cm⁻¹ raised to that, which understates the entropy of what is loosely bound.", "°C": [200, 300, 400], "forward": {"rev-vdW-DF2_zero_point_change_to_the_top_eV": -0.15, "rev-vdW-DF2_prefactor_over_the_top_at_300_°C_per_s": "3.4e+12", "log10_rate_constant_per_s": {"rev-vdW-DF2": [1.6, 3.6, 5.0], "r²SCAN+rVV10": [1.2, 3.2, 4.7], "optB88-vdW": [1.3, 3.3, 4.7], "RPBE": [-1.3, 1.1, 2.9], "range": [2.9, 2.5, 2.1], "range_without_RPBE": [0.4, 0.4, 0.3]}}, "backward": {"rev-vdW-DF2_zero_point_change_to_the_top_eV": -0.05, "rev-vdW-DF2_prefactor_over_the_top_at_300_°C_per_s": "3.8e+12", "log10_rate_constant_per_s": {"rev-vdW-DF2": [-4.3, -1.3, 0.8], "r²SCAN+rVV10": [-6.0, -2.7, -0.4], "optB88-vdW": [-5.4, -2.2, 0.0], "RPBE": [-5.5, -2.3, -0.1], "range": [1.7, 1.4, 1.2], "range_without_RPBE": [1.7, 1.4, 1.2]}}}, "in_rev-vdW-DF2": {"apart": {"CH2CH*": "C to 2 Al; C to 1 Al", "CH2*": "C to 2 Al", "CH*": "C to 2 Al and 2 Zr"}, "along_the_path": {"before": {"eV_against_the_top_on_the_structures_mesh": -0.74, "parting_C1–C3_Å": 1.52, "bonded": "C to 2 Al and 1 Zr (×2)"}, "top": {"eV_against_the_top_on_the_structures_mesh": 0.0, "parting_C1–C3_Å": 2.19, "bonded": "C to 2 Al and 1 Zr (×2)"}, "after": {"eV_against_the_top_on_the_structures_mesh": -1.34, "parting_C1–C3_Å": 3.69, "bonded": "C to 2 Al and 2 Zr; C to 2 Al and 1 Zr"}}, "at_the_top": {"bonds_to_the_slab_Å": {"C1–Al(s)": [2.0, 2.0], "C1–Zr(s)": [2.34], "C3–Al(s)": [2.17, 2.17], "C3–Zr(s)": [2.42]}, "own_bonds_Å": {"C1–H2": 1.1, "C3–H4": 1.11, "C3–H5": 1.11}, "bader_charge_e": -2.63, "bader_charges_e": {"C1": -1.56, "H2": 0.05, "C3": -1.16, "H4": 0.02, "H5": 0.02}, "work_function_eV": {"clean": 4.21, "with_it": 4.05}, "d_band_centre_of_the_bonded_atoms_when_clean_eV": 1.24, "largest_move_of_a_slab_atom_Å": 0.21, "wavenumbers_cm-1": "385i 241 276 395 442 497 508 568 624 750 789 1340 2831 2850 3003", "structure_Å": "C1 0.00 0.00 0.73; H2 0.02 -0.02 1.83; C3 -1.56 1.53 0.78; H4 -0.99 2.18 1.49; H5 -2.19 0.95 1.49; Zr(s) -0.76 0.75 -1.36; Al(s) 1.82 0.49 0.05; Al(s) -0.46 -1.83 0.05; Al(s) -3.43 1.31 -0.29; Al(s) -1.37 3.40 -0.29"}}, "run_times": ["a search for a fragment's poses with the learned potential PET-MAD (89 atoms): 187 s on 16 vCPUs (Intel Xeon).", "a search for a step's saddles with the learned potential PET-MAD (89 atoms): 785 s on 16 vCPUs (AMD EPYC).", "rev-vdW-DF2 search for a saddle and its ends in our DFT code, with the learned potential PET-MAD choosing the steps (89 atoms): 420 s on 16 vCPUs (AMD EPYC).", "rev-vdW-DF2 relaxation of a slab in our DFT code (84 atoms): 34 s on 16 vCPUs (Intel Xeon).", "rev-vdW-DF2 single point on a slab in our DFT code, with a search for lower electronic states, 3 runs (84 to 89 atoms): 20 to 526 s each on 16 vCPUs (AMD EPYC, Intel Xeon).", "r²SCAN+rVV10 single point on a slab in our DFT code, with a search for lower electronic states, 2 runs (84 to 89 atoms): 74 to 102 s each on 16 vCPUs (AMD EPYC).", "optB88-vdW single point on a slab in our DFT code, with a search for lower electronic states, 2 runs (84 to 89 atoms): 28 to 95 s each on 16 vCPUs (AMD EPYC, Intel Xeon).", "RPBE single point on a slab in our DFT code, with a search for lower electronic states, 2 runs (84 to 89 atoms): 25 to 97 s each on 16 vCPUs (AMD EPYC, Intel Xeon).", "searches for saddles and their ends with a learned potential, and not DFT (89 atoms): 12 s on one shared H100.", "rev-vdW-DF2 force constants of an adsorbate by finite differences in our DFT code (89 atoms): 402 s on 16 vCPUs (AMD EPYC)."]}